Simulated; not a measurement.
{"film": "hydrogenated amorphous silicon carbide (SiC:H) with 42% H", "gas": "HF", "method": "Plane-wave PAW DFT in VASP 6.6.1, at Γ, in fixed periodic cells with one neutral molecule or atom of the gas. The learned potential PET-MAD-S 1.6, with D3, proposed the sites and paths, and chose the optimiser's steps. Any structure here was then relaxed on r²SCAN+rVV10's own forces, with a cutoff of 400 eV and VASP's standard PAW datasets for most non-metals. Those settings also gave the vibrations, and leave multiple bonds such as N₂'s about 1% too long. Energies are single points at those structures, with more accurate datasets and a cutoff of 600 eV, in r²SCAN+rVV10, rev-vdW-DF2, PBE0-D3(BJ) and r²SCAN. The last lacks long-range dispersion, and any of them may prefer another site or path than the first's. Spin is assumed to be absent. Energies have no zero-point or thermal term, unless they say so.", "cells": "The film is modelled by 5 periodic cells, with no surface, which were chosen from 12 for a low energy and a wide gap. Each was built from chosen groups, with no dangling bond, by Wooten, Winer and Weaire's bond switching on our own rough springs, at a chosen 1.95 g/cm³, so its chemistry is assumed, and a deposited film has more defects. The learned potential PET-MAD-S 1.6 then relaxed each, with or without a brief anneal, and kept whichever of 70 or more local disturbances lowered it, and r²SCAN+rVV10 relaxed it to zero stress. This case tried 5 of them, with their atoms relaxed again in VASP.", "check_against_measurements": "This case has no verdict of its own. r²SCAN+rVV10's medians, with zero-point energy, were compared with measurements by marks that were set beforehand. Plain, melt-quenched amorphous SiO₂ passes, against silica glass. For He, Ne, H₂, O₂, Ar and N₂ the barriers to diffusion are off by 0.11 eV (14%) on average, and the permeabilities, at 200 to 1,000 °C, by a factor of 5. With Kr too, the permeabilities' activation energies are off by 0.16 eV (19%). Ar's barriers are too high, and O₂'s and N₂'s too low. SiO₂ of ordinary density that was built by bond switching is too open: its permeabilities are about 30 times too high, and their activation energies just miss their mark of 25%. A looser set of four barriers to diffusion, whose real films may differ from these cells, is off by 44%, and misses its mark of 35%. He's in amorphous ZrSiO₄ is within 1%, and water's is too low by under 10% in SiO₂ and by about a quarter in porous SiCOH, but H₂'s in hydrogenated carbon is six times too high. Against membranes that probably have pores or defects, with no mark, the activation energies of He and H₂ in SiC:H are six to eight times too high, and in the most methylated SiCOH, He's is about 20% too high and CO₂'s a third of the measured one. So a deposited film may pass a gas far more easily than these cells do.", "known_errors": "These are of the barrier to permeation in r²SCAN+rVV10, with percentages of the values' mean size. A case's cells scatter by 0.42 eV (37%) on average, as a standard deviation, so a median of five is itself rough. In cells of 22 films, nearly all of light elements, eight k-points or single points in a second code (our DFT code) each moved it by under 0.01 eV (under 1%) on average. Relaxing at the final settings moved it by 0.02 eV (1%), mostly through one cell that fell by a fifth. In the learned potential, eight copies of the cell with one molecule lowered it by 0.04 eV (3%) on average, and by up to 0.12 eV, in the 20 that converged. A harder search from another seed gave the same value, to 0.03 eV, in 24 of 28 cells, a lower one in two, a higher one in one, and no path in one. ", "film_alone": {"atoms_in_a_cell": {"Si": 40, "C": 44, "H": 60}, "density_g_per_cm3": 1.96, "median_gap_at_Γ_eV": {"r²SCAN+rVV10": 3.07, "rev-vdW-DF2": 2.79, "PBE0-D3(BJ)": 4.47, "r²SCAN": 3.1}}, "definitions": "A cell's path is the lowest that was found on which the gas can go on without end, in any one direction, through the periodic film. A window is a narrow place between two voids, and a top is a maximum of the energy along a path. The barrier to permeation is the highest top's energy minus the free gas's, and is negative where the whole path lies below that. The barrier to diffusion is that top's energy minus the cell's lowest site's, for a gas that has come to equilibrium among the sites. The gas has to stay whole, with no new covalent bond, though it may bind to a metal's ion, and H₂O, NH₃, HF and H₂ to any cation. Nothing here includes pinholes, cracks, grain boundaries, pores wider than a cell or transport after a reaction, any of which can carry far more in a real film. The potential searched the windows, dropping any hop in which the gas reacts, and it alone shows that a path joins up. DFT converged those of its tops that could be the highest, and their rivals, and then relaxed to both sides of the highest. A ring is a loop of the film's bonds at that top. The gas is followed in straight lines from the top to the minima on both sides, and may cross the smallest ring well before or after the top, which counts only if that ring is still whole. A larger ring is also named if one was found around the gas at the top. A top's lowest vibration is taken for the one along the path, and is left out. The gas's vibrations are harmonic, with the film held. One whose force constant is negative or under 0.05 eV/Å² is listed as soft, and is raised to that wherever it's used. The film's strain energy is that of its atoms as they stand, with the gas taken away, minus the relaxed film's. Two of the film's atoms count as bonded up to 0.33 Å beyond their covalent radii's sum, but not a metal to a metal, Si or Ge, nor two cations that only share an edge. A bond is listed as broken or made only if their distance also changes by more than 0.5 Å.", "cells_with_a_value": 5, "median_barrier_to_permeation_eV": {"r²SCAN+rVV10": 0.67, "rev-vdW-DF2": 0.8, "PBE0-D3(BJ)": 0.73, "r²SCAN": 0.83}, "methods_with_dispersion_agree_on_that": {"on_the_sign": true, "spread_eV": 0.13, "as_a_percent_of_r²SCAN+rVV10's": 19}, "median_barrier_to_diffusion_eV": {"r²SCAN+rVV10": 1.09, "rev-vdW-DF2": 1.14, "PBE0-D3(BJ)": 1.02, "r²SCAN": 1.08}, "r²SCAN+rVV10's_medians_with_the_gas's_zero-point_energy_eV": {"permeation": 0.73, "diffusion": 1.09}, "rough_permeability": {"about": "By transition-state theory at each cell's highest top alone: (kT/h) × (q_top/q_gas) × exp(−E/kT) × L²/(3V) ÷ RT. E is the barrier to permeation with no zero-point energy, L the path's repeat and V the cell's volume. q_top is the partition function of the gas's vibrations there, less the lowest, and q_gas the free ideal gas's in a unit volume, both from the bottoms of their wells. Every method takes r²SCAN+rVV10's vibrations. For a dilute gas, the flux through a film is this times the difference in pressure, divided by the thickness. It leaves out other paths and tops, tunnelling, the film's own motion and any change in the film on heating. It's therefore uncertain by a power of ten at best, and by many where the barrier is high, the film is cold or the cells differ. At 25 °C the median cell's lowest site would be half full at about 1e4 Pa, above which the gas isn't dilute and this may not hold.", "median_log10_of_mol_per_m_s_Pa": {"25 °C": {"r²SCAN+rVV10": -27.0, "rev-vdW-DF2": -29.3, "PBE0-D3(BJ)": -28.2, "r²SCAN": -29.6}, "200 °C": {"r²SCAN+rVV10": -22.5, "rev-vdW-DF2": -24.0, "PBE0-D3(BJ)": -23.3, "r²SCAN": -24.1}, "400 °C": {"r²SCAN+rVV10": -20.2, "rev-vdW-DF2": -21.2, "PBE0-D3(BJ)": -20.7, "r²SCAN": -21.3}}, "r²SCAN+rVV10's_in_each_cell": {"25 °C": [-27.0, -28.0, -17.1, -27.5, -20.7], "200 °C": [-22.5, -23.3, -16.3, -22.9, -18.6], "400 °C": [-20.2, -20.9, -15.9, -20.6, -17.5]}}, "by_cell": {"cell 1": {"search": "The potential tried 72 windows and relaxed 100 hops among 57 sites, in 51,499 force calls. The path repeats after 10.9 Å. DFT was run at 6 of its 11 tops, and at 7 of rival paths.", "highest_top": {"energy_above_the_free_gas_eV": {"r²SCAN+rVV10": 0.67, "rev-vdW-DF2": 0.81, "PBE0-D3(BJ)": 0.74, "r²SCAN": 0.83}, "r²SCAN+rVV10": {"zero-point_energy_above_the_free_gas's_eV": 0.06, "gas's_wavenumbers_per_cm": [230, 260, 380, 450, 3700], "gas's_bonds_Å": [0.945], "nearest_contacts_Å": "H···H 1.68, F···H 1.87, F···H 2.11, F···H 2.11, H···C 2.15, F···H 2.41", "gas's_Bader_charge": -0.05, "from_its_centre_to_the_untouched_film's_nearest_atom_Å": 1.13, "film's_largest_move_Å": "H 1.02", "film's_strain_energy_eV": 0.59, "film's_bonds_changed": "none", "gas's_atoms_from_its_centre_Å": "F 0.02 -0.04 -0.01; H -0.32 0.80 0.26", "film's_atoms_within_4_Å_of_that_centre": "H 0.45 -1.50 1.08; H -2.03 -0.22 -0.51; H 1.72 0.97 -0.72; H -1.46 -1.06 1.60; H -1.19 1.92 1.16; H 1.47 -1.69 -1.22; C -2.26 0.37 -1.40; C 1.47 1.90 -1.23; C 1.10 -1.81 1.89; H 0.77 0.75 2.75; C -1.18 2.76 0.43; H 2.11 -1.88 1.46; Si -1.24 -0.34 -2.91; Si 0.58 3.19 -0.17; Si -2.12 2.26 -1.17; C -2.21 -0.86 2.37; H -1.25 -1.79 -2.58; H -2.14 0.20 2.63; Si 0.61 1.73 -2.89; Si 1.14 -0.60 3.28; C 1.72 -2.27 -2.12; H -3.30 0.08 -1.62; H 2.43 2.39 -1.46; C 0.43 0.06 -3.72; H 0.93 -3.02 -2.27; H 1.46 3.48 1.00; C -1.15 2.52 -2.78"}}, "barrier_to_diffusion_eV": {"r²SCAN+rVV10": 1.2, "rev-vdW-DF2": 1.27, "PBE0-D3(BJ)": 1.16, "r²SCAN": 1.18}, "the_step_across_that_top_in_r²SCAN+rVV10": {"gas's_move_Å": 0.8, "film's_largest_move_Å": 0.4, "top_above_the_minima_on_its_two_sides,_at_the_relaxations'_settings_eV": [0.0, 0.07]}}, "cell 2": {"search": "The potential tried 71 windows and relaxed 44 hops among 69 sites, in 33,233 force calls. The path repeats after 10.9 Å. DFT was run at 1 of its 7 tops, and at 1 of rival paths.", "highest_top": {"energy_above_the_free_gas_eV": {"r²SCAN+rVV10": 0.72, "rev-vdW-DF2": 0.87, "PBE0-D3(BJ)": 0.77, "r²SCAN": 0.87}, "r²SCAN+rVV10": {"it_is": "a converged saddle", "zero-point_energy_above_the_free_gas's_eV": 0.06, "gas's_wavenumbers_per_cm": [230, 390, 640, 770, 3010], "gas's_bonds_Å": [0.977], "nearest_contacts_Å": "H···H 1.15, H···H 2.11, H···Si 2.16, F···H 2.16, F···H 2.19, F···C 2.45", "gas's_Bader_charge": -0.12, "from_its_centre_to_the_untouched_film's_nearest_atom_Å": 1.52, "film's_largest_move_Å": "H 0.62", "film's_strain_energy_eV": 0.59, "film's_bonds_changed": "none", "gas's_atoms_from_its_centre_Å": "F -0.05 0.00 0.01; H 0.91 0.02 -0.15", "film's_atoms_within_4_Å_of_that_centre": "H 1.98 -0.20 -0.52; H 0.22 -0.85 -1.95; H 0.56 0.90 1.88; H -1.53 -0.71 -1.44; C -2.26 -0.83 -0.64; Si -1.69 -2.11 0.63; H -0.13 -1.40 2.49; Si -2.73 0.85 0.14; Si -0.48 1.85 2.26; Si 2.93 0.64 0.29; H 0.31 -2.99 -0.47; C -1.67 2.40 0.88; C 0.79 -0.91 -2.87; C -1.17 -1.72 2.39; H -1.33 2.24 -1.83; H 1.84 -0.72 -2.61; H 2.43 -1.14 2.07; C -0.71 -3.38 -0.35; H 2.33 0.51 2.53; H 1.91 2.52 1.58; C 2.56 2.40 0.71; C 2.98 -0.21 2.00; Si -1.49 3.30 -0.78; H 2.18 3.00 -0.12; Si -2.28 -0.28 2.92; H 0.19 1.78 -3.39; C -3.49 0.38 1.70"}}, "barrier_to_diffusion_eV": {"r²SCAN+rVV10": 1.09, "rev-vdW-DF2": 1.14, "PBE0-D3(BJ)": 1.02, "r²SCAN": 1.08}, "the_step_across_that_top_in_r²SCAN+rVV10": {"gas's_move_Å": 4.1, "film's_largest_move_Å": 0.3, "smallest_ring_found_that_the_gas_passes_through": "Si₁₂C₁₂", "top_above_the_minima_on_its_two_sides,_at_the_relaxations'_settings_eV": [0.68, 1.0]}}, "cell 3": {"search": "The potential tried 71 windows and relaxed 29 hops among 42 sites, in 18,750 force calls. The path repeats after 11.3 Å. DFT was run at 2 of its 7 tops, and at 0 of rival paths.", "highest_top": {"energy_above_the_free_gas_eV": {"r²SCAN+rVV10": 0.09, "rev-vdW-DF2": 0.21, "PBE0-D3(BJ)": 0.15, "r²SCAN": 0.22}, "r²SCAN+rVV10": {"it_is": "a converged saddle", "zero-point_energy_above_the_free_gas's_eV": 0.05, "gas's_wavenumbers_per_cm": [200, 260, 580, 610, 3280], "gas's_bonds_Å": [0.963], "nearest_contacts_Å": "H···H 1.24, F···H 1.98, F···H 2.10, F···H 2.19, F···H 2.48, F···H 2.62", "gas's_Bader_charge": -0.09, "from_its_centre_to_the_untouched_film's_nearest_atom_Å": 1.34, "film's_largest_move_Å": "H 1.08", "film's_strain_energy_eV": 0.22, "film's_bonds_changed": "none", "gas's_atoms_from_its_centre_Å": "F -0.02 0.04 0.00; H 0.44 -0.80 -0.07", "film's_atoms_within_4_Å_of_that_centre": "H -1.58 -1.09 0.47; H 0.95 1.88 0.28; H 1.04 -1.89 -0.14; H -1.70 0.70 -1.25; H -1.19 1.45 1.69; H 2.41 1.00 -0.14; C 1.91 1.97 -0.21; H 1.20 1.44 2.17; C -1.96 -2.10 0.63; C -1.79 0.64 -2.33; H 1.71 2.12 -1.28; H -1.05 1.33 -2.76; H 0.00 -1.37 -2.95; H -1.48 -2.49 1.54; H -0.57 3.33 -0.38; Si -0.76 2.83 2.04; Si -1.46 -1.04 -3.09; H -3.59 -0.01 -0.60; Si 1.50 -3.30 -0.38; C 1.02 2.39 2.69; H 2.12 -2.17 -2.29; Si -1.73 -3.31 -0.75; H 3.29 0.37 2.09; H -2.78 1.00 -2.63; H 1.40 -3.12 2.02; H -3.05 -0.31 2.53"}}, "barrier_to_diffusion_eV": {"r²SCAN+rVV10": 0.54, "rev-vdW-DF2": 0.59, "PBE0-D3(BJ)": 0.51, "r²SCAN": 0.53}, "the_step_across_that_top_in_r²SCAN+rVV10": {"gas's_move_Å": 2.9, "film's_largest_move_Å": 1.4, "top_above_the_minima_on_its_two_sides,_at_the_relaxations'_settings_eV": [0.53, 0.05]}}, "cell 4": {"search": "The potential tried 71 windows and relaxed 21 hops among 51 sites, in 18,429 force calls. The path repeats after 11.3 Å. DFT was run at 1 of its 5 tops, and at 0 of rival paths.", "highest_top": {"energy_above_the_free_gas_eV": {"r²SCAN+rVV10": 0.69, "rev-vdW-DF2": 0.8, "PBE0-D3(BJ)": 0.73, "r²SCAN": 0.84}, "r²SCAN+rVV10": {"it_is": "a converged saddle", "zero-point_energy_above_the_free_gas's_eV": 0.07, "gas's_wavenumbers_per_cm": [220, 320, 590, 620, 3430], "gas's_bonds_Å": [0.956], "nearest_contacts_Å": "H···H 1.51, H···H 1.98, F···H 2.05, F···H 2.14, F···H 2.21, H···Si 2.37", "gas's_Bader_charge": -0.08, "from_its_centre_to_the_untouched_film's_nearest_atom_Å": 1.58, "film's_largest_move_Å": "H 0.66", "film's_strain_energy_eV": 0.46, "film's_bonds_changed": "none", "gas's_atoms_from_its_centre_Å": "F 0.03 -0.03 -0.02; H -0.66 0.52 0.35", "film's_atoms_within_4_Å_of_that_centre": "H 1.34 -0.94 -1.32; H -0.09 1.36 -1.64; H 0.44 2.10 -0.11; H 1.26 -1.71 0.71; H -1.59 1.19 1.33; H -1.33 -1.10 -1.81; Si -0.06 -2.30 1.01; C 0.03 2.30 -1.10; C -1.76 -1.55 1.38; H 2.08 0.05 2.09; Si -1.94 0.07 2.29; H -0.96 2.74 -0.97; C 1.70 -1.79 -1.90; H 1.88 0.98 -2.44; C -1.06 -1.77 -2.63; Si 0.21 -3.00 -1.99; H -3.58 -0.45 -0.24; H -0.56 -1.17 -3.40; C -0.29 -3.69 -0.23; C 2.19 -0.47 3.05; Si -3.34 -1.76 0.42; H 2.92 2.36 -0.64; Si 0.60 -1.20 3.66; C -0.85 0.11 3.81; C 0.10 -2.83 2.80; H -0.70 3.58 1.62"}}, "barrier_to_diffusion_eV": {"r²SCAN+rVV10": 1.12, "rev-vdW-DF2": 1.2, "PBE0-D3(BJ)": 1.11, "r²SCAN": 1.14}, "the_step_across_that_top_in_r²SCAN+rVV10": {"gas's_move_Å": 4.4, "film's_largest_move_Å": 1.7, "smallest_ring_found_that_the_gas_passes_through": "Si₉C₉", "top_above_the_minima_on_its_two_sides,_at_the_relaxations'_settings_eV": [1.1, 0.76]}}, "cell 5": {"search": "The potential tried 72 windows and relaxed 65 hops among 70 sites, in 34,775 force calls. The path repeats after 11.1 Å. DFT was run at 2 of its 13 tops, and at 1 of rival paths.", "highest_top": {"energy_above_the_free_gas_eV": {"r²SCAN+rVV10": 0.3, "rev-vdW-DF2": 0.41, "PBE0-D3(BJ)": 0.31, "r²SCAN": 0.43}, "r²SCAN+rVV10": {"it_is": "a converged saddle", "zero-point_energy_above_the_free_gas's_eV": 0.05, "gas's_wavenumbers_per_cm": [220, 250, 500, 560, 3410], "gas's_bonds_Å": [0.957], "nearest_contacts_Å": "H···H 1.30, F···H 1.98, F···H 2.18, F···H 2.22, H···H 2.29, H···Si 2.32", "gas's_Bader_charge": -0.08, "from_its_centre_to_the_untouched_film's_nearest_atom_Å": 1.68, "film's_largest_move_Å": "H 0.53", "film's_strain_energy_eV": 0.27, "film's_bonds_changed": "none", "gas's_atoms_from_its_centre_Å": "F -0.02 0.04 0.01; H 0.30 -0.82 -0.25", "film's_atoms_within_4_Å_of_that_centre": "H 0.82 1.63 -0.83; H -1.04 -0.34 1.90; H 0.87 -1.90 -0.67; H -2.16 -0.05 0.58; C -2.09 -0.11 1.67; H 1.74 -1.71 1.29; H 2.57 -0.05 1.12; Si 1.97 -1.61 -1.65; H -1.13 -2.92 0.04; H 0.68 -0.33 -3.27; H -1.58 2.57 1.49; Si 1.94 2.56 -1.01; H -1.49 -2.36 -2.22; C 3.55 0.16 0.68; H -0.98 2.61 -2.38; Si 3.51 0.05 -1.18; Si -2.43 1.64 2.27; C 1.22 -1.27 -3.31; H 0.69 -3.70 0.78; H -0.59 3.87 0.56"}}, "barrier_to_diffusion_eV": {"r²SCAN+rVV10": 0.76, "rev-vdW-DF2": 0.81, "PBE0-D3(BJ)": 0.69, "r²SCAN": 0.75}, "the_step_across_that_top_in_r²SCAN+rVV10": {"gas's_move_Å": 3.8, "film's_largest_move_Å": 0.1, "smallest_ring_found_that_the_gas_passes_through": "Si₁₃C₁₂", "top_above_the_minima_on_its_two_sides,_at_the_relaxations'_settings_eV": [0.55, 0.57]}}}, "run_times": ["r²SCAN+rVV10 relaxation and vibrations of the free gas, in VASP (2 atoms): 341 s on 16 vCPUs (Intel Xeon).", "single points in r²SCAN+rVV10, then rev-vdW-DF2, then r²SCAN, then PBE0-D3(BJ), in VASP, 16 runs (2 to 146 atoms): 238 to 1,477 s each on 16 vCPUs (AMD EPYC, Intel Xeon).", "r²SCAN+rVV10 relaxation of the film alone, in VASP, 8 runs (144 atoms): 176 to 357 s each on 16 vCPUs (AMD EPYC, Intel Xeon).", "the search for sites and paths with the learned potential PET-MAD-S 1.6, 5 runs (146 atoms): 3,531 to 9,684 s each on 16 vCPUs (AMD EPYC, Intel Xeon).", "r²SCAN+rVV10 relaxation of the gas at a site, in VASP, 19 runs (146 atoms): 165 to 698 s each on 16 vCPUs (AMD EPYC, Intel Xeon).", "r²SCAN+rVV10 search for the saddle at a top, in VASP, 21 runs (146 atoms): 280 to 3,121 s each on 16 vCPUs (AMD EPYC, Intel Xeon).", "r²SCAN+rVV10 relaxations from both sides of the highest top, in VASP, 5 runs (146 atoms): 583 to 2,606 s each on 16 vCPUs (AMD EPYC, Intel Xeon).", "single points in r²SCAN+rVV10, in VASP, 10 runs (144 atoms): 175 to 372 s each on 16 vCPUs (AMD EPYC, Intel Xeon).", "r²SCAN+rVV10 vibrations of the gas in the held film, in VASP, 10 runs (146 atoms): 551 to 1,018 s each on 16 vCPUs (AMD EPYC, Intel Xeon)."]}